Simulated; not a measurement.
{"formula": "NaTlZn2Br6", "space_group": "C2/c", "property": "orbital make-up of the electronic states", "method": {"name": "r²SCAN+rVV10, with Löwdin's projections of the states", "program": "our DFT code", "known_error": "In our tests on 61 crystals, our DFT code and VASP agreed within 0.05 eV on a centre and 1 point on a share nine times in ten, but another choice of orbitals often changes a share by 10 to 60% of itself, and typically moves a centre by 0.1 eV, or by 0.3 for an early metal's d and 0.7 for a metal's p."}, "notes": ["Our DFT code projects the states on free atoms' orbitals, made orthogonal by Löwdin's method, and our own script averages over energy, so counts and shares are approximate.", "A shell's centre is the mean energy of the middle 80% of its filled states, over all its element's atoms, and its marks are the means around their 10% and 90% points. Its count includes its share of the bonds, so a formally empty shell has one too.", "In our tests against measurement (in arXiv:1505.05245 and arXiv:2007.11150), r²SCAN put the d states of Zn and Cd 1.6 to 3.2 eV too high.", "Energies are from the valence-band top, and states are counted down to −17 eV. A shell may have gaps between its marks, so its centre is a mean and needn't be a level. Weight in a distant band can pull a mark far out, and the centre too.", "The shares of the highest filled and the lowest empty state are means over any states that are degenerate with them. Those within 0.3 eV can differ, since a flatter band nearby can outweigh that state.", "These states are calculated without spin–orbit coupling, which would split Br 4p and Tl 6p.", "The remaining notes are on the crystal's structure and ground state.", "Without spin–orbit coupling, the gap in r²SCAN+rVV10 of a halide of Tl or Pb is typically about 10% too narrow.", "With spin–orbit coupling a gap in r²SCAN+rVV10 is usually too narrow, so it needn't be nearer the real one than the gap without."], "caution": "Some of these results are doubtful; see the notes after them.", "structure": {"cell": {"a": 13.681, "b": 13.703, "c": 6.806, "beta": 97.28}, "sites": [["Na", "4e", 0, 0.2126, 0.25], ["Tl", "4e", 0, 0.5972, 0.25], ["Zn", "8f", 0.1999, 0.0834, 0.7856], ["Br", "8f", 0.1233, 0.2195, 0.6211], ["Br", "8f", 0.1259, 0.3963, 0.191], ["Br", "8f", 0.1497, 0.0713, 0.1202]], "relaxed_in": "r²SCAN+rVV10", "starting_structure": "a calculated one from the Alexandria database"}, "values": {"filled_shells": {"Tl 6s": {"electrons_per_atom": 2.0, "centre_eV": -3.25, "lower_mark_eV": -4.9, "upper_mark_eV": -0.2}, "Tl 6p": {"electrons_per_atom": 0.8, "centre_eV": null, "lower_mark_eV": null, "upper_mark_eV": -1.3}, "Zn 3d": {"electrons_per_atom": 10.0, "centre_eV": -6.02, "lower_mark_eV": -6.2, "upper_mark_eV": -5.4}, "Br 4p": {"electrons_per_atom": 5.6, "centre_eV": -1.9, "lower_mark_eV": -4.1, "upper_mark_eV": -0.8}}, "shares_within_0.3_eV_of_the_valence_band_top_percent": {"Br 4p": 72, "Tl 6s": 25, "Zn 3d": 1, "the rest": 2}, "shares_within_0.3_eV_of_the_conduction_band_bottom_percent": {"Tl 6p": 34, "Br 4p": 14, "Tl 6s": 1, "the rest": 52}, "shares_of_the_highest_filled_state_percent": {"Br 4p": 72, "Tl 6s": 25, "Zn 3d": 1, "the rest": 2}, "shares_of_the_lowest_empty_state_percent": {"Tl 6p": 46, "Br 4p": 10, "Tl 6s": 1, "the rest": 42}}, "ground_state": {"method": "r²SCAN+rVV10", "program": "our DFT code", "energy_above_hull_meV_per_atom": 47, "magnetic_order": "none"}, "notes_on_the_results": {"notes": ["Part of Tl 6p lies far down, among the s bands, which pull its lower mark down to −14.2 eV, and can pull its centre too, which comes out at −4.41 eV, so neither is given as a value.", "The rest of the states lies in shells that aren't named, such as most elements' outer s, or in no orbital, as between the atoms. At the conduction-band bottom it is so large that the named shells are a poor description. Most metals' empty p shells aren't projected on, so their neighbours' counts and shares take in part of that weight."]}, "run_times": {"this_property": ["Our DFT code, r²SCAN+rVV10 single point with density of states (20 atoms, 36 k-points, 288-point k-mesh for the density of states): 96 s on 16 vCPUs (Intel Xeon)."]}}